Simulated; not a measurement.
{"material": "amorphous SiO₂/largely crystalline HfO₂ with an oxide layer of 50% Bi and 50% Sc, at 3.6×10¹⁴ cations/cm²", "family": "thinner and thicker dipole layers between amorphous silica and largely crystalline hafnia", "design": {"dopant": "Sc", "codopant": "Bi", "share": 50, "cations": 4}, "added_cations_1e14_per_cm2": {"Bi": 1.81, "Sc": 1.81}, "method": "Learned potentials made this structure. NEP89 quenched the two films, and PET-MAD relaxed them, and then, with every mass set to 25 u, melted the middle of the stack at 5000 K, held it at 3200 K for 4.5 ps, cooled it to 1400 K in 9 ps and then to 100 K, and relaxed it. r²SCAN at 500 eV (PAW, Γ point, dipole correction) then relaxed it for up to 12 steps, towards 0.12 eV/Å. Atoms tagged 0 stayed where the potentials put them, and those tagged 2 moved as one body. The undoped stacks' and crystalline oxides' values were calculated beforehand in the DFT code, with the same PAW files. A threshold shift is the vacuum step of a blank, which is the same stack with a layer of HfO₂, less this stack's. The blank's layer has as many cations as this one. What HSE06 adds to the blank is taken from a blank with eight. No cell was tested for whether bonds still join the silica to the hafnia.", "check_against_measurements": "At this dose the method failed its check. With La, Al and Y, mean shifts from the blank were 0.165 V off, where predicting no shift gives 0.166, though the three came out in the measured order. From the stack with no layer, which wasn't the check's zero, they were 0.05 V off. The measured values were interpolated or scaled from other doses, and the other elements and quantities are unchecked at this one. No measured shift was compared for Bi. Measured with Sc alone, in other stacks: −0.05 V for a whole film of its oxide, with fixed charge taken out (Adachi et al., ECS Transactions 11(4), 157, 2007).", "limits": "There is no silicon channel, gate metal or fixed charge, and the layer was put at the interface by hand. The potentials have no explicit long-range electrostatics. PET-MAD's energies favour large dipoles more than r²SCAN's do, so it probably exaggerates differences between layers. The slab's free faces can set its gap. The melt's height is fixed by an assumed volume for each oxide, which the added thickness mostly repeats.", "note": "This is one small glass. Its step scatters from glass to glass by 0.6 to 1.2 V, depending on the layer, so only the mean of many is a prediction. A state's shares are as the DFT code divides it among the atoms, and another division would give other shares.", "zero_of_the_shifts": "The blank only adds HfO₂ to HfO₂, which should shift nothing, yet its vacuum step lies 0.21 ± 0.05 V from that of the stack with no layer, for an unknown cause. So the zero of these shifts is unsure by about that much, and those from the blank were mostly more negative than the measured ones.", "threshold_shift_of_all_cells_V": {"mean": -0.332, "standard_error": 0.062, "cells": 126, "mean_from_the_stack_with_no_layer": -0.119}, "r2SCAN": {"vacuum_step_hafnia_less_silica_eV": -1.27, "slab_gap_eV": 4.021, "highest_filled_state_shares": {"Si": 0.01, "O": 0.91, "Hf": 0.02, "Bi": 0.05, "Sc": 0.0}, "lowest_empty_state_shares": {"Si": 0.0, "O": 0.4, "Hf": 0.58, "Bi": 0.02, "Sc": 0.0}, "threshold_shift_V": 0.203, "largest_force_left_eV_per_angstrom": 0.08, "dopants": {"Bi": {"effective_coordination_number": 3.66, "oxygen_bond_angstrom": 2.212, "share_of_its_oxygens_on_Si": 0.12, "share_of_its_oxygens_on_Hf": 0.88}, "Sc": {"effective_coordination_number": 4.62, "oxygen_bond_angstrom": 2.045, "share_of_its_oxygens_on_Si": 0.88, "share_of_its_oxygens_on_Hf": 0.12}}, "Si_O_Si_bridges": 42, "oxygens_on_one_Si": 12, "O_O_bonds": 0}, "structure_from_the_learned_potentials": {"cell_angstrom": [10.5, 10.5, 28.0], "elements": "Si Si Si O O Si O Si O O O O O Si O Si O Si O O O Si O O Si O O O O O Si Si Si O Si Si O Si O O O O Si O Si O O O O O Si Si O O O Si Si O O O Si O O Si O O O O O O O O Hf O O O Hf O O O O O O O O O O O Hf Hf O O O O Hf O Hf Hf Hf Hf Hf O O O O Hf O Hf O Hf Hf O O O O Hf O O Hf O Hf Hf Hf O O Hf Hf O Hf Hf O O O O Hf O O O O O O O O O O Bi Sc Bi Sc O O O O O", "tags": "1000001001111010101000100000111111001100000110100011111111101111011010001222122122122221111112211121212112121222112111222112211122122121112212211111111111", "positions_angstrom": [[4.752, 6.948, 11.912], [4.351, 6.326, 8.898], [2.448, 8.462, 8.05], [2.838, 4.144, 6.209], [7.627, 9.33, 5.352], [5.653, 1.527, 7.799], [5.133, 0.838, 9.131], [7.677, 0.293, 6.046], [6.146, 0.677, 6.48], [0.383, 4.315, 12.692], [0.782, 10.134, 14.043], [4.072, 6.464, 10.495], [5.711, 5.561, 12.25], [7.079, 5.138, 6.152], [8.748, 2.714, 12.773], [1.261, 4.443, 6.459], [1.889, 4.009, 10.497], [0.442, 7.311, 6.4], [4.669, 9.313, 10.623], [1.574, 8.473, 6.666], [0.241, 3.421, 5.658], [9.214, 2.897, 5.974], [6.813, 3.723, 10.845], [8.537, 1.519, 5.315], [8.112, 7.9, 5.982], [5.745, 7.101, 8.74], [7.882, 7.853, 7.603], [10.353, 6.924, 7.851], [9.825, 3.752, 10.385], [8.405, 1.61, 15.201], [0.165, 7.485, 9.351], [8.888, 9.833, 10.53], [9.461, 3.991, 11.986], [0.319, 6.088, 10.139], [7.291, 6.694, 8.592], [4.309, 4.074, 6.888], [6.053, 7.934, 12.057], [10.192, 9.105, 13.413], [3.362, 9.729, 8.397], [4.557, 2.524, 7.2], [8.149, 4.062, 5.59], [8.451, 0.153, 7.464], [8.473, 1.536, 8.332], [9.606, 8.577, 9.807], [3.962, 10.418, 9.71], [7.405, 5.312, 7.744], [1.535, 8.33, 9.368], [3.285, 7.091, 7.964], [7.002, 2.208, 8.402], [9.685, 7.836, 5.547], [6.127, 9.386, 11.363], [7.122, 5.222, 11.295], [7.619, 6.27, 10.129], [3.639, 7.424, 12.938], [6.333, 0.207, 12.225], [8.098, 2.926, 14.346], [3.263, 1.333, 12.177], [8.983, 0.852, 9.805], [3.445, 0.089, 13.159], [4.376, 4.826, 8.322], [1.816, 3.79, 12.107], [8.439, 5.224, 12.249], [2.903, 4.667, 12.892], [0.602, 4.551, 9.665], [0.984, 4.418, 8.079], [3.016, 0.817, 10.637], [4.521, 2.402, 12.292], [9.368, 2.627, 7.572], [6.524, 3.035, 13.857], [7.318, 6.586, 5.417], [1.026, 5.926, 5.822], [5.529, 4.662, 5.962], [1.016, 9.894, 18.597], [3.844, 6.434, 20.862], [6.331, 1.188, 22.621], [3.844, 9.934, 20.864], [6.663, 3.003, 18.612], [6.374, 6.435, 20.664], [1.127, 6.43, 20.685], [5.312, 4.709, 19.032], [6.33, 4.686, 22.619], [3.532, 1.18, 22.682], [5.241, 8.142, 19.028], [8.771, 8.182, 22.685], [1.086, 4.681, 22.642], [6.331, 8.191, 22.614], [9.101, 2.927, 20.87], [9.976, 2.809, 17.223], [6.534, 9.828, 18.455], [3.979, 8.012, 17.265], [7.761, 8.182, 18.555], [0.773, 4.514, 15.781], [8.035, 6.437, 16.702], [6.373, 9.941, 20.66], [2.383, 6.432, 22.265], [7.682, 1.258, 18.413], [1.165, 6.641, 18.536], [9.496, 4.86, 16.744], [10.218, 1.179, 21.165], [9.046, 0.964, 16.949], [7.624, 9.932, 22.249], [2.422, 8.433, 18.476], [1.128, 9.932, 20.684], [5.589, 3.122, 16.95], [2.844, 3.392, 17.837], [2.383, 2.93, 22.265], [0.801, 7.942, 12.999], [10.216, 4.679, 21.167], [7.714, 9.868, 16.735], [7.624, 6.432, 22.252], [2.383, 9.932, 22.265], [9.1, 9.93, 20.868], [10.451, 8.177, 19.128], [2.204, 0.95, 18.116], [6.376, 2.93, 20.662], [1.05, 2.795, 18.505], [0.287, 4.756, 18.857], [5.156, 1.241, 18.952], [7.624, 2.929, 22.251], [3.531, 8.182, 22.681], [4.962, 4.684, 21.146], [4.236, 4.686, 17.223], [6.808, 6.42, 18.431], [1.128, 2.926, 20.683], [3.846, 2.933, 20.866], [8.945, 8.229, 16.52], [2.45, 8.971, 13.746], [0.008, 6.792, 16.908], [4.961, 8.185, 21.143], [4.964, 1.184, 21.145], [4.992, 9.793, 17.104], [1.087, 8.183, 22.642], [8.77, 4.679, 22.683], [9.388, 9.771, 12.09], [10.217, 8.182, 21.167], [7.912, 4.555, 18.359], [10.384, 1.114, 19.075], [10.31, 9.857, 16.981], [1.088, 1.183, 22.642], [8.774, 1.178, 22.684], [2.989, 8.417, 15.563], [9.101, 6.431, 20.873], [3.53, 4.683, 22.68], [2.792, 6.164, 17.413], [1.953, 2.233, 12.498], [1.976, 5.779, 14.769], [4.773, 4.087, 13.517], [4.045, 1.312, 17.085], [6.581, 2.112, 11.999], [5.35, 6.483, 17.014], [3.91, 4.654, 15.219], [8.559, 4.242, 15.108], [7.34, 9.395, 10.301], [9.187, 8.527, 14.572]]}, "structure_after_r2SCAN": {"cell_angstrom": [10.5, 10.5, 28.0], "elements": "Si Si Si O O Si O Si O O O O O Si O Si O Si O O O Si O O Si O O O O O Si Si Si O Si Si O Si O O O O Si O Si O O O O O Si Si O O O Si Si O O O Si O O Si O O O O O O O O Hf O O O Hf O O O O O O O O O O O Hf Hf O O O O Hf O Hf Hf Hf Hf Hf O O O O Hf O Hf O Hf Hf O O O O Hf O O Hf O Hf Hf Hf O O Hf Hf O Hf Hf O O O O Hf O O O O O O O O O O Bi Sc Bi Sc O O O O O", "tags": "1000001001111010101000100000111111001100000110100011111111101111011010001222122122122221111112211121212112121222112111222112211122122121112212211111111111", "positions_angstrom": [[4.784, 7.012, 11.871], [4.351, 6.326, 8.898], [2.448, 8.462, 8.05], [2.838, 4.144, 6.209], [7.627, 9.33, 5.352], [5.653, 1.527, 7.799], [5.124, 0.863, 9.141], [7.677, 0.293, 6.046], [6.146, 0.677, 6.48], [0.357, 4.309, 12.632], [0.811, 10.208, 13.885], [4.066, 6.492, 10.488], [5.741, 5.63, 12.201], [7.079, 5.138, 6.152], [8.717, 2.718, 12.64], [1.261, 4.443, 6.459], [1.866, 3.989, 10.46], [0.442, 7.311, 6.4], [4.66, 9.352, 10.624], [1.574, 8.473, 6.666], [0.241, 3.421, 5.658], [9.214, 2.897, 5.974], [6.795, 3.809, 10.766], [8.537, 1.519, 5.315], [8.112, 7.9, 5.982], [5.745, 7.101, 8.74], [7.882, 7.853, 7.603], [10.353, 6.924, 7.851], [9.787, 3.782, 10.312], [8.409, 1.648, 15.06], [0.16, 7.494, 9.349], [8.881, 9.856, 10.471], [9.445, 4.01, 11.91], [0.324, 6.101, 10.14], [7.291, 6.694, 8.592], [4.309, 4.074, 6.888], [6.094, 7.983, 12.001], [10.235, 9.138, 13.291], [3.362, 9.729, 8.397], [4.557, 2.524, 7.2], [8.149, 4.062, 5.59], [8.451, 0.153, 7.464], [8.473, 1.536, 8.332], [9.597, 8.603, 9.747], [3.945, 10.438, 9.696], [7.405, 5.312, 7.744], [1.535, 8.331, 9.365], [3.285, 7.091, 7.964], [7.002, 2.208, 8.402], [9.685, 7.836, 5.547], [6.144, 9.438, 11.314], [7.14, 5.282, 11.261], [7.666, 6.335, 10.121], [3.686, 7.478, 12.912], [6.362, 0.251, 12.18], [8.084, 2.955, 14.214], [3.264, 1.382, 12.098], [8.994, 0.886, 9.788], [3.505, 0.155, 13.087], [4.376, 4.826, 8.322], [1.796, 3.805, 12.069], [8.446, 5.246, 12.219], [2.887, 4.718, 12.799], [0.589, 4.567, 9.644], [0.984, 4.418, 8.079], [2.952, 0.831, 10.581], [4.519, 2.446, 12.13], [9.368, 2.627, 7.572], [6.515, 3.059, 13.72], [7.318, 6.586, 5.417], [1.026, 5.926, 5.822], [5.529, 4.662, 5.962], [1.184, 9.969, 18.349], [3.998, 6.513, 20.611], [6.485, 1.267, 22.37], [3.998, 10.013, 20.613], [6.801, 3.073, 18.37], [6.527, 6.514, 20.414], [1.28, 6.509, 20.434], [5.456, 4.788, 18.795], [6.484, 4.765, 22.368], [3.685, 1.259, 22.431], [5.376, 8.221, 18.789], [8.924, 8.261, 22.434], [1.239, 4.76, 22.391], [6.485, 8.27, 22.364], [9.254, 3.006, 20.619], [10.066, 2.87, 17.018], [6.653, 9.923, 18.215], [4.106, 8.09, 17.063], [7.88, 8.256, 18.344], [0.886, 4.497, 15.602], [8.177, 6.496, 16.524], [6.526, 10.02, 20.41], [2.536, 6.51, 22.014], [7.819, 1.335, 18.214], [1.296, 6.718, 18.295], [9.605, 4.906, 16.536], [10.372, 1.258, 20.914], [9.184, 1.022, 16.76], [7.777, 10.011, 21.998], [2.568, 8.48, 18.305], [1.281, 10.011, 20.433], [5.727, 3.209, 16.703], [2.995, 3.463, 17.628], [2.536, 3.009, 22.014], [0.852, 7.993, 12.865], [10.369, 4.758, 20.916], [7.852, 9.94, 16.552], [7.777, 6.511, 22.001], [2.536, 10.01, 22.014], [9.254, 10.009, 20.617], [10.57, 8.255, 18.851], [2.336, 1.026, 17.801], [6.529, 3.009, 20.411], [1.184, 2.877, 18.25], [0.423, 4.827, 18.619], [5.283, 1.322, 18.685], [7.777, 3.008, 22.0], [3.684, 8.26, 22.43], [5.116, 4.763, 20.895], [4.373, 4.765, 17.009], [6.935, 6.492, 18.204], [1.282, 3.005, 20.432], [4.0, 3.012, 20.615], [9.091, 8.289, 16.406], [2.474, 9.052, 13.638], [0.173, 6.833, 16.643], [5.115, 8.264, 20.892], [5.117, 1.263, 20.894], [5.098, 9.874, 16.874], [1.24, 8.262, 22.391], [8.923, 4.758, 22.432], [9.384, 9.797, 12.013], [10.37, 8.261, 20.916], [8.05, 4.614, 18.157], [10.543, 1.178, 18.826], [10.461, 9.931, 16.752], [1.241, 1.262, 22.391], [8.927, 1.257, 22.433], [3.0, 8.562, 15.455], [9.254, 6.51, 20.622], [3.683, 4.762, 22.429], [2.919, 6.234, 17.173], [1.964, 2.26, 12.489], [2.042, 5.865, 14.656], [4.785, 4.126, 13.349], [4.185, 1.399, 16.793], [6.585, 2.145, 11.849], [5.478, 6.564, 16.785], [3.999, 4.753, 15.034], [8.594, 4.264, 14.953], [7.328, 9.449, 10.219], [9.254, 8.555, 14.451]]}, "run_times": ["melt and quench of 2 cells with the learned potential PET-MAD, 64 runs (154 atoms): 2,175 to 4,203 s each on 4 vCPUs (AMD EPYC, Intel Xeon).", "r²SCAN relaxation, 128 runs (154 atoms): 75 to 1,168 s each on 16 vCPUs (AMD EPYC, Intel Xeon).", "HSE06 single point, 4 runs (154 atoms): 345 to 671 s each on 16 vCPUs (AMD EPYC, Intel Xeon)."]}